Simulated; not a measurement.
{"formula": "BeGeAs2", "space_group": "I-42d", "property": "core-level shift in X-ray photoemission", "of": {"line": "Be 1s", "reference": "beryllium, in space group 194"}, "method": {"name": "r²SCAN without spin–orbit coupling, with a core electron taken out of one atom in a supercell of 64 atoms, and the valence electrons relaxed (ΔSCF). Our own script subtracts the reference crystal's result", "program": "VASP 6.6.1, with our DFT code and pydefect 0.10.1 for a charged supercell's images", "known_error": "In our tests on 31 lines of mostly covalent crystals with a gap and no oxygen or halogen, it missed the measured shifts by 0.3 eV on average, usually too high, and by about 0.9 in diamond, AlN and ZnS, while in ionic oxides most shifts were about 1 eV too high."}, "notes": ["The hole leaves the supercell charged. The screening part includes a correction of +0.17 eV for its periodic images, with the electrons' permittivity of 11.1 to 11.2 that our DFT code gives in r²SCAN.", "Counted from the valence band's top, as the known error's measurements of such crystals are too, a shift tells as much of that top as of the atom's charge. Counted from the Fermi level, as most spectra are, the line would lie higher by up to that top's real distance from the conduction band. The top is r²SCAN's, whose error differs between kinds of state, so a small shift between two crystals with unlike tops may be the functional's.", "A positive shift is a higher binding energy than the reference's. The initial-state part is from the level's depth in the ground state, and the screening part is positive where the hole is screened less well than in the reference. Satellites, vibrations and surfaces are left out.", "The level's depth is from the crystal's own cell, and the screening part from two runs of the supercell with the same settings, with the hole and without. There the hole's atom is a species of its own, and the others may have softer PAW files.", "The reference was calculated at its measured structure."], "values": {"binding_energy_from_the_valence_band_top_eV": 111.61, "binding_energy_shift_eV": -0.19, "initial_state_part_eV": -0.18, "screening_part_eV": -0.01, "counted_from": "the valence band's top", "reference_counted_from": "the Fermi level"}, "structure": {"cell": {"a": 5.4, "c": 10.849}, "sites": [["Be", "4a", 0, 0, 0], ["Ge", "4b", 0, 0, 0.5], ["As", "8d", 0.2217, 0.25, 0.125]], "relaxed_in": "r²SCAN", "starting_structure": "a calculated one from the Materials Project"}, "ground_state": {"method": "r²SCAN", "program": "our DFT code", "energy_above_hull_meV_per_atom": 0, "magnetic_order": "none"}, "notes_on_the_results": {"notes": ["The remaining notes are on the crystal's structure and ground state.", "At its size, the gap in r²SCAN is typically 20 to 40% too narrow, by our tests, and can be under half the real one."]}, "run_times": {"this_property": ["Our DFT code, r²SCAN DFPT permittivity and Born charges with their ground state (8 atoms, 200 k-points, 11×11×11 k-mesh for the density and further k-points of its own for the field's response): 62 s on 16 vCPUs (AMD EPYC).", "pydefect, image-charge correction: 2 s on 4 vCPUs (AMD EPYC).", "Its runs, timed or not, include those on its reference."]}}